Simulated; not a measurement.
{"formula": "Y6Ge2As3Te", "space_group": "C2/m", "property": "Bader charges", "method": {"name": "r²SCAN+rVV10, with Bader's analysis of the density", "program": "our DFT code", "known_error": "In our tests on over 100 crystals, our DFT code's and VASP's mean charges of an element differed by 0.01 e in the median, and by about 0.3 e at most, in perchlorates, where our DFT code's match a calculation with all the electrons."}, "notes": ["A Bader charge is not an oxidation state: in a salt it's usually smaller, and in an alloy it also counts how the atoms share the space.", "Our own script averages the atoms' charges, and gives any maximum of the density on a bond between two like atoms of a non-metal or metalloid to those atoms.", "Electrons between the atoms, as in an electride, count as an atom's unless the density has a maximum there.", "The values leave out spin–orbit coupling."], "values": {"mean_charges_e": {"Y": 1.76, "Ge": -1.85, "As": -1.82, "Te": -1.38}, "mean_basin_volumes_Å3": {"Y": 16.0, "Ge": 35.2, "As": 33.7, "Te": 37.8}}, "structure": {"cell": {"a": 18.191, "b": 4.094, "c": 8.441, "beta": 103.71}, "sites": [["Y", "4i", 0.1674, 0, 0.0871], ["Y", "4i", 0.1733, 0, 0.5865], ["Y", "4i", 0.4982, 0, 0.2311], ["Ge", "4i", 0.3333, 0, 0.1665], ["As", "2a", 0, 0, 0], ["As", "4i", 0.3367, 0, 0.6657], ["Te", "2c", 0, 0, 0.5]], "relaxed_in": "r²SCAN+rVV10", "starting_structure": "a calculated one from the Alexandria database"}, "ground_state": {"method": "r²SCAN+rVV10", "program": "our DFT code", "energy_above_hull_meV_per_atom": 62, "magnetic_order": "none"}, "run_times": {"this_property": ["Our DFT code, r²SCAN+rVV10 single point with Bader charges (12 atoms, 288 k-points): 30 s on 16 vCPUs (Intel Xeon)."]}}